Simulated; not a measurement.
{"compound": "Nb(C8H9S)5", "formula": "C40H45NbS5", "g_per_mol": 779.0, "ligands_with_charges_guessed_from_their_bond_lengths": {"C8H9S": "Cc1cccc(C)c1[S-], bound by 1 S"}, "crystal": "The start is a measured structure (at 203 K, Claire J. Carmalt et al., 2002, doi:10.1021/ic020097l; COD 4318207). As it's used here, it's in P-1 and is made of molecules, with 2 C40H45NbS5 in a primitive cell.", "method": "Plane-wave PAW DFT in VASP 6.6.1, at 520 eV, without spin–orbit coupling. rev-vdW-DF2 relaxed the crystal, with its cell and in its starting symmetry unless a mode at Γ proved clearly unstable, and the free molecule. r²SCAN-D4, r²SCAN+rVV10 and, in all but the dearest crystals, PBE0-D4 are single points on those structures. The compound is taken to stay this crystal and to evaporate whole: melting, other crystal forms, the loss of a ligand and decomposition weren't calculated, so a value doesn't show that it can be sublimed. Each molecule is in a cube that keeps it over 9 Å from its images, with a dipole correction. The crystal's k-mesh is 2×2×1 for its energies, in a primitive cell of 10.4×10.7×19.0 Å, and repeats over at least 10.5 Å for its relaxation. PBE0's exact exchange is cut off at 7 Å in both phases. No larger or smaller molecule was tried in the vapour. Its vibrations weren't calculated, so it has no vapour pressure, and the crystal's stability is untested.", "known_errors": ["In a check against measurements, rev-vdW-DF2 met our marks for enthalpies and temperatures, but missed our mark for changes between like compounds. They're mostly halides, carbonyls, cyclopentadienyls and β-diketonates, with no amide or alkoxide. Some vibrations, single points and gases' shapes were redone after its first scores.", "On 69 measured crystals the enthalpy's mean error was 13% in rev-vdW-DF2, 13% in r²SCAN-D4, 19% in r²SCAN+rVV10 and 11% in PBE0-D4, with biases of +8%, +3%, +17% and +3%. Part of that is the measurements', as two of one compound differ by 13% on average, in the 39 that have several. In rev-vdW-DF2 the change between 92 like pairs was off by 14 kJ/mol (81% of its mean size), with the right sign in 40 of the 53 changes of 10 kJ/mol or more.", "On 29, the kelvins at which a measured pressure is reached were off by 8%, 12%, 8% and 12%, in that order of methods, and the pressures by a mean 1.0, 1.6, 1.0 and 1.7 powers of ten. For the 16 metal-organics, hypothetical packings included, log10 of the calculated pressure over the measured one averaged +1.2, +1.9, +0.1 and +2.4, and 9 M(acac)3's entropies of sublimation were 12 to 20% too high, which r²SCAN+rVV10's high enthalpies offset.", "Hypothetical packings were off by 24% in 25 enthalpies and 15% in 6 temperatures, in rev-vdW-DF2. The worst temperature, ZrBr4's, was off by -44%.", "A second DFT program, our DFT code, repeated 44 early crystals' static energies on the same structures. It differed by a mean 1.5% in r²SCAN+rVV10, but was always lower in rev-vdW-DF2: by 4 to 7% for compounds with carbon, and by up to 18% for halides.", "In small crystals, 680 eV (six tested) or finer grids (five) moved the static energies by 0.6% at most. Another 3 Å on the least vacuum and the mesh's least repeat (eleven) moved them by up to 0.3%, or 2% in SbI3. A larger cell for the vibrations moved six crystals' entropies by up to 1.6%, and their lowest optical modes by up to 7%, but in 39 whose first cell had forces of over 0.04 eV/Å it moved the entropy by up to 6%, and in 17 of those a low mode by 10 to 58%. ", "For a random 30 early molecules of over 35 atoms, a longer search of the gas's shapes, from another seed, gained at most 0.6 kJ/mol (0.3% of the static energy). "], "spin": {"net_unpaired_electrons": "0", "about": "The lowest that was found in r²SCAN, for the molecule in its starting shape. It's held in both phases, with the crystal's molecules parallel.", "others_in_kJ_per_mol_above_it": {"2": 160}}, "sublimation": [{"change": "Nb(C8H9S)5, crystal → Nb(C8H9S)5, gas", "static_energy_kJ_per_mol": {"rev-vdW-DF2": 222.9, "r²SCAN-D4": 200.3, "r²SCAN+rVV10": 226.5, "PBE0-D4": 203.1, "range": "26.2 kJ/mol, 12% of their mean size"}, "enthalpy_at_298_K_kJ_per_mol_guessed_as_2RT_less": {"rev-vdW-DF2": 218.0, "r²SCAN-D4": 195.3, "r²SCAN+rVV10": 221.5, "PBE0-D4": 198.1, "range": "26.2 kJ/mol, 13% of their mean size"}}], "parts_of_the_first_static_energy_kJ_per_mol": {"parting_the_rigid_molecules_in_rev-vdW-DF2": 234.1, "their_relaxing_in_the_gas_in_rev-vdW-DF2": -11.2, "the_D4_term_of_r²SCAN-D4": 150.5, "the_D4_term_of_PBE0-D4": 248.0}, "in_rev-vdW-DF2": {"mean_bonds_Å": {"measured": {"Nb–S": 2.385}, "relaxed_crystal": {"Nb–S": 2.401}, "gas": {"Nb–S": 2.4}}, "crystal": {"density_g_per_cm3": 1.401, "short_contacts_between_molecules_Å": {"C···H": 2.5, "S···C": 3.36, "S···H": 2.81}, "space_group": "P-1", "hall_symbol": "-P 1", "cell_Å_and_degrees": [10.388, 10.678, 19.023, 82.039, 82.78, 62.347], "fractional_sites": "Nb 0.6040 0.6387 0.2523; S 0.3752 0.7205 0.2010; S 0.8340 0.6359 0.2570; S 0.6219 0.7889 0.1460; S 0.5248 0.7097 0.3695; S 0.6783 0.3904 0.2541; C 0.1486 0.4821 0.3376; C 0.0650 0.8350 0.0954; C 0.2956 0.9599 0.9745; C 0.7344 0.9303 0.4674; C 0.8963 0.1875 0.4636; C 0.1266 0.6134 0.3555; C 0.2341 0.4276 0.2760; C 0.0679 0.7081 0.0831; C 0.9869 0.9028 0.1556; C 0.4040 0.8194 0.9770; C 0.2808 0.0447 0.0274; C 0.6153 0.0097 0.4265; C 0.7916 0.7830 0.4769; C 0.9807 0.1823 0.4000; C 0.7451 0.2529 0.4632; C 0.2894 0.6269 0.2551; C 0.9193 0.7143 0.1922; C 0.4867 0.8508 0.0834; C 0.6109 0.7953 0.4046; C 0.7623 0.3149 0.3365; C 0.1935 0.6890 0.3143; C 0.3039 0.4988 0.2334; C 0.9972 0.6443 0.1313; C 0.9114 0.8456 0.2045; C 0.5017 0.7629 0.0307; C 0.3744 0.9918 0.0829; C 0.5506 0.9445 0.3948; C 0.7319 0.7123 0.4455; C 0.9161 0.2447 0.3356; C 0.6750 0.3163 0.4001; C 0.1558 0.8363 0.3308; C 0.3869 0.4414 0.1652; C 0.0074 0.5049 0.1173; C 0.8194 0.9256 0.2660; C 0.6197 0.6121 0.0314; C 0.3529 0.0833 0.1409; C 0.4230 0.0325 0.3506; C 0.7966 0.5534 0.4554; C 0.0098 0.2362 0.2680; C 0.5118 0.3819 0.4027; H 0.0959 0.4241 0.3704; H 0.1237 0.8812 0.0582; H 0.2222 0.0034 0.9314; H 0.7823 0.9846 0.4916; H 0.9485 0.1388 0.5135; H 0.0524 0.6609 0.4011; H 0.2458 0.3284 0.2596; H 0.1277 0.6556 0.0354; H 0.9822 0.0040 0.1646; H 0.4143 0.7522 0.9360; H 0.1949 0.1547 0.0257; H 0.5701 0.1251 0.4191; H 0.8844 0.7204 0.5095; H 0.0996 0.1285 0.3996; H 0.6782 0.2553 0.5129; H 0.0596 0.8761 0.3688; H 0.1310 0.9099 0.2820; H 0.2466 0.8403 0.3532; H 0.5055 0.3864 0.1705; H 0.3655 0.5278 0.1223; H 0.3556 0.3647 0.1492; H 0.0819 0.4178 0.1530; H 0.0503 0.4811 0.0622; H 0.9008 0.5043 0.1264; H 0.8457 0.8598 0.3171; H 0.7032 0.9589 0.2600; H 0.8321 0.0215 0.2691; H 0.7287 0.6081 0.0253; H 0.6148 0.5503 0.0823; H 0.6103 0.5591 0.9881; H 0.4524 0.0930 0.1461; H 0.3266 0.0365 0.1928; H 0.2629 0.1902 0.1301; H 0.3837 0.1463 0.3551; H 0.3325 0.0056 0.3673; H 0.4523 0.0124 0.2939; H 0.8379 0.5067 0.4041; H 0.7161 0.5170 0.4791; H 0.8870 0.5092 0.4906; H 0.9934 0.3431 0.2457; H 0.9822 0.1910 0.2268; H 0.1257 0.1702 0.2775; H 0.4732 0.3613 0.3563; H 0.4621 0.4984 0.4030; H 0.4695 0.3409 0.4515"}, "gas": {"Nb(C8H9S)5": {"search": "The learned potential OrbMol-v2 relaxed 40 shaken starts, with any groups turned, and no other isomer tried. DFT relaxed the shape that it has in the crystal's start, and the potential's lowest. The first ended lower, by 0.6 kJ/mol.", "ligand_atoms_at_bonding_distance": "Nb has 5 S", "dipole_D": 1.35, "structure_Å": "Nb 0.051 0.130 0.063; S 2.442 -0.255 -0.042; S -2.206 -0.091 -0.722; S 0.198 -1.989 -1.125; S -0.437 -0.004 2.369; S 0.533 2.406 -0.441; C 5.022 3.173 1.533; C -3.186 -2.865 -4.198; C 4.187 -3.549 -2.716; C -4.373 -2.115 3.325; C -2.346 5.036 1.965; C 4.526 2.216 2.414; C 4.747 3.067 0.170; C -2.616 -1.620 -4.455; C -3.465 -3.244 -2.887; C 3.460 -2.610 -3.446; C 3.704 -3.996 -1.489; C -3.198 -2.854 3.212; C -4.348 -0.736 3.125; C -2.679 4.653 0.668; C -1.135 4.624 2.517; C 3.401 1.105 0.588; C -2.593 -1.140 -2.093; C 1.777 -2.559 -1.715; C -1.985 -0.841 2.686; C -0.630 3.385 0.506; C 3.718 1.164 1.964; C 3.953 2.029 -0.330; C -2.316 -0.730 -3.417; C -3.176 -2.397 -1.812; C 2.249 -2.102 -2.966; C 2.499 -3.514 -0.966; C -1.983 -2.236 2.891; C -3.159 -0.069 2.808; C -1.830 3.837 -0.089; C -0.252 3.805 1.804; C 3.247 0.115 2.932; C 3.732 1.895 -1.811; C -1.731 0.616 -3.735; C -3.445 -2.838 -0.403; C 1.494 -1.076 -3.761; C 2.015 -3.990 0.374; C -0.733 -3.052 2.743; C -3.156 1.420 2.614; C -2.195 3.481 -1.498; C 1.060 3.409 2.415; H 5.642 3.991 1.904; H -3.414 -3.542 -5.024; H 5.131 -3.934 -3.107; H -5.312 -2.615 3.573; H -3.022 5.672 2.540; H 4.769 2.275 3.479; H 5.166 3.794 -0.530; H -2.398 -1.321 -5.483; H -3.909 -4.222 -2.683; H 3.836 -2.258 -4.410; H 4.271 -4.732 -0.914; H -3.213 -3.936 3.368; H -5.268 -0.153 3.223; H -3.614 4.999 0.218; H -0.854 4.947 3.522; H 3.644 0.312 3.938; H 3.577 -0.889 2.618; H 2.148 0.069 3.000; H 2.676 2.055 -2.084; H 4.000 0.883 -2.158; H 4.339 2.629 -2.361; H -2.483 1.412 -3.607; H -1.379 0.649 -4.776; H -0.889 0.867 -3.070; H -4.060 -2.108 0.148; H -2.502 -2.936 0.161; H -3.958 -3.810 -0.388; H 0.452 -1.392 -3.935; H 1.447 -0.115 -3.219; H 1.979 -0.899 -4.732; H 1.011 -4.439 0.305; H 1.942 -3.149 1.084; H 2.703 -4.739 0.792; H -0.915 -4.101 3.020; H 0.085 -2.659 3.369; H -0.369 -3.024 1.702; H -2.880 1.694 1.583; H -2.422 1.914 3.271; H -4.149 1.842 2.823; H -2.390 2.401 -1.590; H -1.375 3.717 -2.196; H -3.095 4.025 -1.817; H 1.901 3.595 1.729; H 1.084 2.333 2.653; H 1.237 3.965 3.348"}}}, "run_times": ["r²SCAN single point on a molecule, to choose its spin, in VASP, 2 runs (91 atoms): 90 to 403 s each on 32 vCPUs (AMD EPYC).", "rev-vdW-DF2 relaxation of a crystal and its cell in VASP (182 atoms): 2,173 s on 16 vCPUs (AMD EPYC).", "single points on a crystal, up to r²SCAN+rVV10, in VASP (182 atoms): 1,596 s on 16 vCPUs (AMD EPYC).", "single points on a crystal, up to PBE0, in VASP (182 atoms): 6,491 s on 32 vCPUs (Intel Xeon).", "rev-vdW-DF2 single point on a molecule in its crystal's shape, in VASP (91 atoms): 219 s on 32 vCPUs (AMD EPYC).", "a search of a molecule's shapes, with the learned potential OrbMol-v2 (91 atoms): 303 s on 8 vCPUs (Intel Xeon).", "rev-vdW-DF2 relaxation of a molecule in VASP, 2 runs (91 atoms): 2,386 to 2,552 s each on 32 vCPUs (AMD EPYC, Intel Xeon).", "single points on a molecule, up to r²SCAN+rVV10, in VASP (91 atoms): 1,057 s on 32 vCPUs (AMD EPYC).", "single points on a molecule, up to PBE0, in VASP (91 atoms): 967 s on 32 vCPUs (AMD EPYC)."]}